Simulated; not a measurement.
{"formula": "CoPt5As", "space_group": "P4/mmm", "property": "altermagnetism and spin splitting", "method": {"name": "r²SCAN", "program": "dft", "known_error": "Its classing of a given order agreed with a second analysis for all 137 antiferromagnets in our tests, so it is as sure as the calculated order and structure."}, "notes": ["In the calculated order, spins are opposed in half of the Co–Co pairs at 3.91 Å and in all at 5.53 Å. The real crystal's pattern can be another.", "The values leave out spin–orbit coupling.", "The remaining notes are on the crystal's structure and ground state.", "r²SCAN puts the magnetic metals Cr, Fe and Co too low in energy beside many of their compounds, so one that has been made can seem unstable, most of all where that element is among its competing phases.", "r²SCAN can give a metal moments that are too large, or that the real one lacks, and can choose the wrong order."], "values": {"is_altermagnet": false, "largest_spin_moment_within_a_sphere_μB": 2.43}, "structure": {"cell": {"a": 3.91, "c": 7.125}, "sites": [["Co", "1a", 0, 0, 0], ["Pt", "1c", 0.5, 0.5, 0], ["Pt", "4i", 0, 0.5, 0.2743], ["As", "1d", 0.5, 0.5, 0.5]], "relaxed_in": "r²SCAN", "starting_structure": "a calculated one from the Alexandria database"}, "ground_state": {"method": "r²SCAN", "program": "dft", "energy_above_hull_meV_per_atom": 15, "magnetic_order": "antiferromagnetic"}, "notes_on_the_results": {"notes": ["It isn't an altermagnet, since a translation takes one spin's atoms to the other's, which makes the two spins' bands the same at every k-point. None of the orders that were searched is one."]}}